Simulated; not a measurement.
{"formula": "VTe2", "space_group": "R3m", "property": "orbital make-up of the electronic states", "method": {"name": "r²SCAN+rVV10, with Löwdin's projections of the states", "program": "our DFT code", "known_error": "In our tests on 61 crystals, our DFT code and VASP agreed within 0.05 eV on a centre and 1 point on a share nine times in ten, but another choice of orbitals often changes a share by 10 to 60% of itself, and typically moves a centre by 0.1 eV, or by 0.3 for an early metal's d and 0.7 for a metal's p."}, "notes": ["Our DFT code projects the states on free atoms' orbitals, made orthogonal by Löwdin's method, and our own script averages over energy, so counts and shares are approximate.", "A shell's centre is the mean energy of the middle 80% of its filled states, over all its element's atoms, and its marks are the means around their 10% and 90% points. Its count includes its share of the bonds, so a formally empty shell has one too.", "Energies are from the Fermi level, and states are counted down to −17 eV. A shell may have gaps between its marks, so its centre is a mean and needn't be a level. Weight in a distant band can pull a mark far out, and the centre too.", "Densities of states are of both spins, and are converged to about 5%, except beside narrow peaks and in dips. Those at the Fermi level are averaged over about 0.1 eV, so beside a steep edge they take in its tail.", "The rest of the states lies in shells that aren't named, such as most elements' outer s, or in no orbital, as between the atoms. Most metals' empty p shells aren't projected on, so their neighbours' counts and shares take in part of that weight.", "These states are calculated without spin–orbit coupling, which would split Te 5p.", "The remaining notes are on the crystal's structure and ground state.", "r²SCAN+rVV10 can give a metal moments that are too large, or that the real one lacks, and can choose the wrong order."], "caution": "The crystal's structure or ground state is in some doubt; see the notes after the results.", "values": {"filled_shells": {"V 3d": {"electrons_per_atom": 3.9, "centre_eV": -1.8, "lower_mark_eV": -4.6, "upper_mark_eV": -0.7}, "Te 5s": {"electrons_per_atom": 1.9, "centre_eV": -11.23, "lower_mark_eV": -12.3, "upper_mark_eV": -7.7}, "Te 5p": {"electrons_per_atom": 4.3, "centre_eV": -2.88, "lower_mark_eV": -5.0, "upper_mark_eV": -1.0}}, "states_at_the_fermi_level_per_eV_per_atom": 0.11, "mean_states_per_eV_per_atom_in_ranges_from_the_fermi_level": {"−1.5 to 0 eV": 0.91, "−0.3 to 0 eV": 0.11, "0 to 0.3 eV": 0.28, "0 to 1.5 eV": 0.65}, "shares_at_the_fermi_level_percent": {"V 3d": 56, "Te 5p": 40, "Te 5s": 1, "the rest": 4}, "states_at_the_fermi_level_per_eV_per_atom_of_its_element": {"V 3d": 0.18, "Te 5s": 0.001, "Te 5p": 0.063}}, "structure": {"cell": {"a": 3.613, "c": 20.772}, "sites": [["V", "3a", 0, 0, 0], ["Te", "3a", 0, 0, 0.2502], ["Te", "3a", 0, 0, 0.4168]], "relaxed_in": "r²SCAN+rVV10", "starting_structure": "a calculated one from the Open Quantum Materials Database"}, "ground_state": {"method": "r²SCAN+rVV10", "program": "our DFT code", "energy_above_hull_meV_per_atom": 136, "magnetic_order": "antiferromagnetic", "kind_of_order_is_decided_in_this_method": false}, "notes_on_the_results": {"notes": ["Within 1.5 eV of the Fermi level the density of states, per eV and atom and averaged over about 0.1 eV, is highest (1.62) at −0.85 eV. It stays above half of that from −2.23 to −0.63 eV, which reaches beyond those 1.5 eV. Within 1.5 eV of the Fermi level it is lowest (0.094) at −0.05 eV.", "The remaining notes are on the crystal's structure and ground state.", "The crystal lies 136 meV per atom above another structure of this formula, one built by analogy with a form of MnTe₂, in space group Pa-3.", "Another structure of this formula, one from the Materials Project in space group P-3m1, lies 33 meV per atom below the crystal.", "The magnetic order is undecided, since the lowest states are too close to rank with confidence.", "The V ions lie on a symmetry axis and, by a rough count from the net moment, may have their d level partly filled, and no run started from a Jahn–Teller distortion that alternates from ion to ion. So r²SCAN+rVV10 could have missed a gap that needs such a distortion, or an order of the orbitals or charges.", "The ground state's bands, in r²SCAN+rVV10, touch or overlap only slightly, and that functional can close a real gap."]}, "run_times": {"this_property": ["Our DFT code, r²SCAN+rVV10 single point with density of states (6 atoms, 11×11×11 k-mesh, 21×21×21 k-mesh for the density of states, spin-polarised): 89 s on 16 vCPUs (AMD EPYC)."]}}